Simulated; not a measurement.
{"formula": "K2Al(SO4)F3", "space_group": "Pbcn", "property": "band gap under pressure", "method": {"name": "r²SCAN, from cells of slightly less and more volume with the shape and atoms relaxed, at 0 K", "program": "dft", "known_error": "In our tests of r²SCAN on nine mostly stiff crystals without moments, the gap's dE/d ln V was on average 1.0 eV from the measured one and its dE/dP 7 meV per GPa, though a soft crystal's error per GPa can be many times that."}, "notes": ["The remaining notes are on the crystal's structure and ground state.", "The gap in r²SCAN is typically 20 to 30% too narrow, by our tests."], "values": {"gap_slope_with_pressure_meV_per_GPa": 145, "gap_slope_with_log_volume_eV": -5.34, "least_direct_gap_slope_with_log_volume_eV": -5.36, "hydrostatic_bulk_modulus_GPa": 36.8}, "structure": {"cell": {"a": 10.84, "b": 8.343, "c": 6.842}, "sites": [["K", "8d", 0.1971, 0.3214, 0.1989], ["Al", "4a", 0, 0, 0], ["S", "4c", 0, 0.69, 0.25], ["O", "8d", 0.0538, 0.2033, 0.5938], ["O", "8d", 0.1004, 0.405, 0.8309], ["F", "4c", 0, 0.0852, 0.25], ["F", "8d", 0.1565, 0.0543, 0.9764]], "relaxed_in": "r²SCAN", "starting_structure": "a measured one from the Crystallography Open Database"}, "ground_state": {"method": "r²SCAN", "program": "dft", "energy_above_hull_meV_per_atom": 0, "band_gap_eV": 6.83, "magnetic_order": "none"}, "notes_on_the_results": {"notes": ["With 2% less and more volume (steps of 0.02 in ln V), and the shape and atoms relaxed, the pressure changes by +0.78 and −0.69 GPa, which is a bulk modulus of 36.8 GPa. Each 1% of volume changes a by 0.37%, b by 0.38% and c by 0.25%.", "The r²SCAN gap changes by +108 meV when squeezed and by −106 meV when stretched, so dE/d ln V is −5.34 eV and dE/dP is 145.1 meV per GPa.", "The least direct gap changes by +108 meV when squeezed and by −106 meV when stretched, so its dE/d ln V is −5.36 eV and its dE/dP is 145.7 meV per GPa."]}, "run_times": {"this_property": ["r²SCAN relaxation in a fixed cell, 6 runs (44 atoms, 72 k-points): from 29 s (2 steps) to 74 s (7 steps) on 16 vCPUs (AMD EPYC), summing to 4.9 min.", "r²SCAN single point with band energies, 3 runs (44 atoms, 24 k-points, bands at 34 k-points): 16 to 22 s each on 16 vCPUs (AMD EPYC), summing to 59 s.", "Together these used 94 vCPU-minutes."]}}